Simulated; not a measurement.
{"formula": "Sr4As2Se", "space_group": "Fd-3m", "property": "band gap", "method": {"name": "HSE06, without phonons or spin–orbit coupling, but for the values that name the coupling", "program": "dft", "known_error": "In our tests on 150 semiconductors to which it gave 1 to 4 eV, HSE06 missed the measured gap by 0.3 eV on average, and was up to about 1 eV too narrow in ionic ones."}, "notes": ["In our tests on 16 gaps under 4 eV, HSE06 with the coupling was 0.2 eV narrower than measured on average, and it can be 1 eV narrower in an ionic crystal."], "values": {"band_gap_eV": 1.58, "gap_type": "direct", "valence_top_at": "Γ", "conduction_bottom_at": "Γ", "least_direct_gap_eV": 1.58, "band_gap_with_spin_orbit_eV": 1.52}, "structure": {"origin_choice": 2, "cell": {"a": 12.915}, "sites": [["Sr", "32e", 0.2375, 0.2375, 0.2375], ["As", "16c", 0, 0, 0], ["Se", "8b", 0.375, 0.375, 0.375]], "relaxed_in": "r²SCAN+rVV10", "starting_structure": "a calculated one from the Alexandria database"}, "ground_state": {"method": "r²SCAN+rVV10", "program": "dft", "energy_above_hull_meV_per_atom": 127, "band_gap_eV": 1.18, "magnetic_order": "none"}, "notes_on_the_results": {"notes": ["The gap with spin–orbit coupling is HSE06's, less the 0.06 eV that the coupling takes from the gap in r²SCAN on this structure."]}, "run_times": {"this_property": ["HSE06 single point with band energies (14 atoms, 3×3×3 k-mesh, bands at 3 k-points): 26 s on 16 vCPUs (AMD EPYC).", "r²SCAN single point, 2 runs (14 atoms): 12 s (16 k-points) and 16 s (4×4×4 k-mesh) on 4 vCPUs (AMD EPYC).", "r²SCAN single point with band energies, 2 runs (14 atoms, 16 k-points): 9 s (bands at 2 k-points) and 23 s (bands at 22 k-points) on 4 vCPUs (AMD EPYC).", "r²SCAN+SOC single point with band energies (14 atoms, 16 k-points, with a search for the band edges over many further k-points): 12 s on 16 vCPUs (AMD EPYC).", "Together these used 14 vCPU-minutes.", "Of these, the runs added for a study of the band edges with spin–orbit coupling (methods run: r²SCAN, r²SCAN+SOC) used 7.2 vCPU-minutes.", "A calculation may also rest on runs that weren't added for it."]}}